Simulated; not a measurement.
{"formula": "SrIr3Ga2", "space_group": "P6/mmm", "property": "relaxed structure and formation energy", "method": {"name": "r²SCAN", "program": "our DFT code", "known_error": "On alloys and other crystals with few anions or none in our tests, it missed measured formation enthalpies by 0.05 eV per atom and volumes by 1.5% on average. Its competing phases and elements may have used any of our builds. Put on one zero, their energies agreed within 0.13 meV per atom in nine of ten, but about one magnetic run in fifty ended in another state."}, "notes": ["A learned potential took the relaxation's first steps, and DFT finished it. No distortion of lower symmetry was looked for, except any that an order of spins or orbitals brings, so the crystal may be unstable against one.", "The values with spin–orbit coupling rest on a further run, with no atom moved. All the others leave it out. In our tests on six compounds, our DFT code and VASP differed by 0.01 eV per atom on average in the coupling's effect on the formation energy.", "The hull is built from a list of measured and predicted phases of these elements, in the same method. Most of those were relaxed by a learned potential and then loosely by DFT, which in a few left the potential's cell as it was.", "In our tests the cohesive energies of 22 transition metals missed by 0.4 eV per atom on average, and a compound carries its elements' errors in proportion.", "The states at the Fermi level are averaged over about 0.1 eV.", "The formation energy is relative to fcc Sr (ferromagnetic in r²SCAN, unlike the real metal; the moments lower that metal by about 8 meV per Sr atom), fcc Ir and α-Ga.", "Our list of phases has no other structure of this formula, so none was compared."], "structure": {"cell": {"a": 5.628, "c": 3.875}, "sites": [["Sr", "1a", 0, 0, 0], ["Ir", "3g", 0.5, 0, 0.5], ["Ga", "2c", "1/3", "2/3", 0]], "relaxed_in": "r²SCAN", "before_relaxation": {"source": "a calculated one from the Alexandria database", "space_group": "P6/mmm", "cell": {"a": 5.65, "c": 3.951}, "sites": [["Sr", "1a", 0, 0, 0], ["Ir", "3g", 0.5, 0, 0.5], ["Ga", "2c", "1/3", "2/3", 0]]}}, "values": {"formation_energy_eV_per_atom": -0.55, "energy_above_hull_meV_per_atom": 12, "cohesive_energy_eV_per_atom": 5.36, "band_gap_eV": 0.0, "states_at_fermi_level_per_eV_per_atom": 0.55, "unenhanced_sommerfeld_coefficient_mJ_per_K2_per_mol_of_atoms": 1.29, "density_g_per_cm3": 12.55, "volume_Å3_per_atom": 17.72, "magnetic_order": "none", "formation_energy_with_spin_orbit_eV_per_atom": -0.534, "band_gap_with_spin_orbit_eV": 0.0, "states_at_fermi_level_with_spin_orbit_per_eV_per_atom": 0.69, "dimensions_of_bonding": 3, "is_polar": false, "nearest_neighbours_Å": {"Ir–Ga": 2.53, "Sr–Ga": 3.25}, "neighbours": {"Sr": "6 Ga at 3.25 Å, 12 Ir at 3.42 Å and 2 Sr at 3.87 Å", "Ir": "4 Ga at 2.53 Å, 4 Ir at 2.81 Å and 4 Sr at 3.42 Å", "Ga": "6 Ir at 2.53 Å, 3 Sr at 3.25 Å and 3 Ga at 3.25 Å"}, "lowest_mixture_of_other_formulas": [{"formula": "SrIr2Ga2", "space_group": "Fddd", "share_of_atoms": 0.833, "formation_energy_eV_per_atom": -0.674, "structure_is_by_analogy": true}, {"formula": "Ir", "share_of_atoms": 0.167}], "energy_above_that_mixture_meV_per_atom": 12}, "notes_on_the_results": {"notes": ["The relaxed crystal is itself among the listed phases, one from Alexandria.", "No lower state came from starting with parallel spins."]}, "run_times": {"relaxation_and_ground_state": ["The learned potential PET-MAD, first guess at the structure, which DFT may not use (6 atoms): 15 s on 4 vCPUs (Intel Xeon).", "Our DFT code, r²SCAN single point, 5 runs (6 atoms): from 5 s (96 k-points, spin-polarised) to 21 s (441 k-points, spin-polarised, light settings) on 4 vCPUs, summing to 53 s.", "Our DFT code, r²SCAN relaxation (6 atoms, 490 k-points, 6 steps): 8 s on 4 vCPUs (Intel Xeon 6975P-C).", "Our DFT code, r²SCAN relaxation (6 atoms, 1,053 k-points, 4 steps): 9 s on 16 vCPUs (AMD EPYC).", "Our DFT code, r²SCAN single point with band energies (6 atoms, 490 k-points, bands at 185 k-points): 14 s on 4 vCPUs (Intel Xeon 6975P-C).", "Our DFT code, r²SCAN single point with density of states (6 atoms, 200 k-points, 1,600-point k-mesh for the density of states): 6 s on 4 vCPUs (AMD EPYC 9R05).", "Our DFT code, r²SCAN+SOC single point with density of states (6 atoms, 200 k-points, 1,600-point k-mesh for the density of states): 29 s on 4 vCPUs (Intel Xeon 6975P-C).", "Together these used 11 vCPU-minutes."]}}